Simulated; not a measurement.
{"formula": "AgTaO3", "space_group": "P4/mbm", "property": "point defect", "of": {"defect": "Ag vacancy"}, "method": {"name": "r²SCAN supercell at one k-point, searched from several starting structures in PBEsol, corrected for its size, and set against HSE06's band edges", "program": "VASP 6.6.1, with our DFT code for the band edges and the permittivity, and pydefect 0.10.1 for the correction"}, "notes": ["Charges from +1 to −1 were calculated, in a supercell of 80 atoms whose images lie 11.1 Å apart. There, at one mean-value k-point, away from Γ, VASP relaxed eight defect structures with PBEsol, and then, with r²SCAN, the best at each charge that the defect held. A relaxation stops, often at its first step in the second functional, once it is predicted to gain under 4 meV more in the first or 8 meV in the second, and that gain is counted. One that runs out of steps may have up to 50 meV left. The size correction (after Kumagai and Oba) uses a static permittivity taken as over 200. In our DFT code's perturbation theory with r²SCAN a polar vibration is imaginary, at 40i cm⁻¹, so the crystal has no static permittivity of its own, and that vibration is taken as real and very soft.", "The band edges are HSE06's, by our DFT code, 3.1 eV apart. Aligned by the mean electrostatic potential, HSE06's valence-band top lies 0.84 eV below r²SCAN's, and its conduction-band bottom 0.27 eV above r²SCAN's, whose gap is 2.03 eV with the supercell's settings. These values leave out spin–orbit coupling, which narrows the ground state's gap by 0.07 eV. Unless it is said below, a deep level stays put while those edges move, so its depth changes by that edge's shift.", "The remaining notes are on the crystal's structure and ground state.", "r²SCAN puts Cu's and Ag's filled d levels too high, so such a compound's gap is typically 0.8 to 1.5 eV too narrow, and can close."], "caution": "Some of these results are doubtful; see the notes after them.", "structure": {"cell": {"a": 5.537, "c": 3.964}, "sites": [["Ag", "2c", 0, 0.5, 0.5], ["Ta", "2a", 0, 0, 0], ["O", "2b", 0, 0, 0.5], ["O", "4g", 0.2044, 0.7044, 0]], "relaxed_in": "r²SCAN", "starting_structure": "a calculated one from the Open Quantum Materials Database"}, "values": {"stable_charges": null, "transition_levels": null, "formation_energy_with_fermi_level_at_valence_band_top_eV": null, "formation_energy_with_fermi_level_in_mid_gap_eV": null}, "ground_state": {"method": "r²SCAN", "program": "our DFT code", "energy_above_hull_meV_per_atom": 2, "magnetic_order": "none"}, "notes_on_the_results": {"notes": ["By its imaginary polar vibration the perfect crystal would distort at 0 K, and these numbers are for the undistorted form.", "The defect's levels aren't settled, since the perfect crystal itself gains by the distortion that the defect sets off.", "What follows is what came out all the same, and none of it is settled. Started from the distortion around one of the defect's states, the perfect supercell falls by 0.28 eV in PBEsol, and each state's energy may hold a gain of that kind. As the Fermi level rises through the gap, the defect's charge goes from 0 to −1. (0/−1) lies 0.84 eV above the valence-band top and 2.31 eV below the conduction-band bottom: its hole traps itself on a single Ag (one with 4 O neighbours). That comes from the closed shell's own orbital, counted from the band edge, which avoids the self-interaction that spreads such a carrier. This level moves with that edge, so HSE06's shift is no part of its depth.", "At a charge of −1, its 12 nearest O (at first 2.55 to 3.05 Å away) move by up to 0.2 Å outwards and 0.2 Å inwards. At a charge of 0 the defect has the trapped hole. 63% of its orbital is on one Ag, with 6% on one O nearby. The Ag's 4 bonds to O, of 2.46 Å, shorten by 0.19 Å.", "Formation energy, not settled: −0.34 eV with the Fermi level in mid-gap (0.39 eV at the valence-band top and −1.92 eV at the conduction-band bottom), with a chemical potential, counted from the element at 0 K, of −0.07 eV for Ag, in equilibrium with solid Ag₂O from the Materials Project and solid Ag₃O from the Materials Project. By these energies the crystal can't form from O₂ at 1000 K and 1 bar (−1.10 eV for O), so, of the growths that its competing phases allow, the one that needs the least of that gas is taken, whether or not it is the best. Where the energy is below zero, the defect would form until it had moved the Fermi level. These energies put the crystal 2 meV per atom above its competing phases of other formulas, which is within the functional's error, so it is taken as level with them, which narrows the chemical potentials' range or fixes them.", "At a charge of 0 the defect can capture an electron from the conduction-band bottom, which frees 2.31 eV. Its luminescence isn't settled, since its levels aren't, so these numbers are only for information. The atoms then move, by 2.6 amu^½ Å in mass-weighted distance, and give 0.83 eV to phonons, so the emission peaks at 1.48 eV. Of that relaxation, 0.32 eV is the correction for the cell's size, mostly for the ions' polarisation beyond it. The motion and its forces are only those within the cell. By the forces that set off that motion, the phonons' mean energy is 53 meV, and so the Huang–Rhys factor is 16. That makes the band 0.49 eV wide at half its height in the cold, and 0.56 eV at 300 K. The two states' parabolas cross 0.67 eV up, which is the classical barrier to capture without light. Any error in HSE06's gap passes into these energies.", "Another form of this crystal is 3 meV per atom lower, so this one may be unstable to a distortion that this supercell can't hold."], "on_the_method": {"known_error": "This sort of defect wasn't checked systematically, but donors' levels deeper than 0.1 eV were 0.4 eV from measured ones on average, and anion vacancies' 0.6 eV; formation energies were 0.5 eV off for Schottky and Frenkel pairs, nearly all in halides, and a like calculation of neutral oxygen vacancies was 0.8 eV off."}}, "run_times": {"this_property": ["Our DFT code, r²SCAN single point (10 atoms, 72 k-points): 6 s on 4 vCPUs (Intel Xeon).", "Our DFT code, HSE06 single point with band energies (10 atoms, 64 k-points, bands at 5 k-points): 98 s on 16 vCPUs (Intel Xeon).", "Our DFT code, r²SCAN single point with band energies (10 atoms, 250 k-points, bands at 4 k-points): 7 s on 4 vCPUs (Intel Xeon).", "Our DFT code, r²SCAN DFPT Γ-point phonons, permittivity and Born charges with their ground state (10 atoms, 175 k-points, further k-points of its own for the field's response): 28 s on 16 vCPUs (AMD EPYC).", "pydefect, finite-size charge corrections, 12 runs: 2 to 3 s each on 4 vCPUs (AMD EPYC), summing to 28 s.", "Its runs, timed or not, include those on the perfect crystal, and any on an element, but not those behind its hull of competing phases."]}}